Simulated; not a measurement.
{"formula": "ScMo3B4", "space_group": "Amm2", "property": "Bader charges", "method": {"name": "r²SCAN, with Bader's analysis of the density", "program": "our DFT code", "known_error": "In our tests on over 100 crystals, our DFT code's and VASP's mean charges of an element differed by 0.01 e in the median, and by about 0.3 e at most, in perchlorates, where our DFT code's match a calculation with all the electrons."}, "notes": ["Sites are numbered by element in the order of the structure's list, and are given only where an element's atoms differ by 0.05 e or more.", "A Bader charge is not an oxidation state: in a salt it's usually smaller, and in an alloy it also counts how the atoms share the space.", "Our own script averages the atoms' charges, and gives any maximum of the density on a bond between two like atoms of a non-metal or metalloid to those atoms.", "Electrons between the atoms, as in an electride, count as an atom's unless the density has a maximum there."], "structure": {"cell": {"a": 6.227, "b": 3.2, "c": 8.59}, "sites": [["Sc", "2a", 0, 0, 0], ["Mo", "2b", 0.5, 0, 0.0087], ["Mo", "4c", 0.2557, 0, 0.2964], ["B", "2a", 0, 0, 0.7098], ["B", "2b", 0.5, 0, 0.7147], ["B", "4c", 0.2525, 0, 0.5972]], "relaxed_in": "r²SCAN", "starting_structure": "a calculated one, made by putting other elements into a structure from the Materials Project or the Crystallography Open Database and relaxing it with the learned potential PET-OMat"}, "values": {"mean_charges_e": {"Sc": 1.48, "Mo": 0.63, "B": -0.84}, "charges_of_unlike_sites_e": {"Mo1": 0.72, "Mo2": 0.58, "B1": -0.85, "B2": -0.78, "B3": -0.87}, "mean_basin_volumes_Å3": {"Sc": 8.8, "Mo": 13.6, "B": 9.0}}, "ground_state": {"method": "r²SCAN", "program": "our DFT code", "energy_above_hull_meV_per_atom": 50, "magnetic_order": "none"}, "run_times": {"this_property": ["Our DFT code, r²SCAN single point with Bader charges (8 atoms, 1,024 k-points): 35 s on 4 vCPUs (AMD EPYC)."]}}